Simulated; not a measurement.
{"formula": "Cs4Ce3YSe8", "space_group": "R-3m", "property": "electric field gradients and quadrupole couplings", "method": {"name": "r²SCAN+rVV10", "program": "dft", "known_error": "In our tests on 74 crystals, none a known magnet or with a U, 83 quadrupole couplings lay typically 10% from the measured ones, but small ones can be far off, and in four salts with nearly degenerate d orbitals Fe's Mössbauer splittings were mostly 1.6 to 3 times too large."}, "notes": ["The gradients are for atoms at rest. Vzz is the tensor's principal value of largest size. A coupling is the size of eQVzz/h, for the isotope's tabulated quadrupole moment Q (Stone, IAEA, INDC(NDS)-0833, 2021). A site's number counts its element's sites in the structure's order.", "Spin–orbit coupling is left out, which can move the gradients at and beside Ce. In our tests it moved some heavy elements' by next to nothing, and Bi's in Bi₂Se₃ by over half.", "The gradients are those of the magnetic state, whose order, uneven filling of the orbitals or slight distortion can give a site a gradient or an asymmetry that the structure's symmetry forbids. Where it makes a site's atoms differ, the largest is given. An NQR line leaves out the hyperfine field of that order, which would split it.", "The remaining notes are on the crystal's structure and ground state.", "r²SCAN leaves the 4f electron of trivalent Ce at the Fermi level, which can make an insulator a metal. A partly filled 4f shell has several states in r²SCAN, and a calculation can end in one that is up to 0.1 eV per atom above the lowest.", "r²SCAN+rVV10 can choose the wrong magnetic order, or give one to a crystal that really has none."], "caution": "The crystal's structure or ground state is in some doubt; see the notes after the results.", "values": {"sites": {"Cs1": {"Vzz_1e21_V_per_m2": -11.7, "asymmetry": 0.0, "Vzz_axis": "along c", "isotope": "133Cs", "quadrupole_coupling_size_MHz": 0.974, "highest_NQR_line_MHz": 0.209}, "Cs2": {"Vzz_1e21_V_per_m2": -13.3, "asymmetry": 0.06, "Vzz_axis": "along c", "isotope": "133Cs", "quadrupole_coupling_size_MHz": 1.11, "highest_NQR_line_MHz": 0.237}, "Ce": {"Vzz_1e21_V_per_m2": null}, "Y": {"Vzz_1e21_V_per_m2": 1.53, "asymmetry": 0.0}, "Se1": {"Vzz_1e21_V_per_m2": 0.95, "asymmetry": 0.01}, "Se2": {"Vzz_1e21_V_per_m2": 2.64, "asymmetry": 0.27}}}, "structure": {"cell": {"a": 8.716, "c": 24.954}, "sites": [["Cs", "3a", 0, 0, 0], ["Cs", "9e", 0.5, 0, 0], ["Ce", "9d", 0.5, 0, 0.5], ["Y", "3b", 0, 0, 0.5], ["Se", "6c", 0, 0, 0.2309], ["Se", "18h", 0.1624, 0.8376, 0.5632]], "relaxed_in": "r²SCAN+rVV10", "starting_structure": "a calculated one from the Alexandria database"}, "ground_state": {"method": "r²SCAN+rVV10", "program": "dft", "energy_above_hull_meV_per_atom": 4, "magnetic_order": "ferrimagnetic", "kind_of_order_is_decided_in_this_method": false}, "notes_on_the_results": {"notes": ["In 10²¹ V/m², Vzz comes out as +3.93 (asymmetry 0.10) at Ce. That isn't given as a value, since the f shell may be partly filled, and this calculation can't be relied on for which of its orbitals are filled.", "The remaining notes are on the crystal's structure and ground state.", "The magnetic order is undecided, since the lowest states are too close to rank with confidence.", "Beside the open 4f shell of trivalent Ce, the gap in r²SCAN+rVV10 usually opens at the 4f levels, and one of this size was typically a third of HSE06's in our tests."]}, "run_times": {"this_property": ["r²SCAN+rVV10 single point with electric field gradients (16 atoms, 108 k-points, spin-polarised): 2.7 min on 16 vCPUs (Intel Xeon)."]}}